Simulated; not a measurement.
{"formula": "Ni3S4", "space_group": "Fd-3m", "property": "surface energy and work function", "of": {"face": "(1 1 1)", "termination": "half a plane of Ni, with S at 1.23 Å beneath it as cut"}, "method": {"name": "r²SCAN on a slab", "program": "dft", "known_error": "In our r²SCAN tests on four faces of Fe and Ni, work functions were 0.25 to 1.0 eV too low, and Fe's mean surface energy matched measurement; other magnets' are untested."}, "notes": ["The slab was started in the crystal's magnetic order, and no other was tried at the face.", "The surface stress is rough: in our test on one face of a metal, it went from 0.8 to 1.9 N/m with the mesh and the thickness.", "The moments are sizes, for each element's outermost atoms, however deep those lie. Each is within a sphere whose radius is about 0.4 of its atom's shortest bond, so a change in that bond at the face changes the value by that alone.", "The cut leaves half of one plane on each side, and a face that ends in a whole plane can have very different values.", "The cut breaks 23.4 Ni–S (2.28 Å) bonds per nm², for the two new faces together.", "The slab is bare and stoichiometric. A learned potential (PET-OMat) chose its cut and starting positions, from which r²SCAN relaxed it. A reconstruction may have been missed, and no other thickness was tried.", "The remaining notes are on the crystal's structure and ground state.", "Without a U, r²SCAN can turn an insulating sulfide or selenide with moments into a metal, as r²SCAN did GaV₄S₈ in our tests, though most such metals had no gap in HSE06 either."], "caution": "Some of these results are doubtful; see the notes after them.", "structure": {"origin_choice": 2, "cell": {"a": 9.42}, "sites": [["Ni", "8a", 0.125, 0.125, 0.125], ["Ni", "16d", 0.5, 0.5, 0.5], ["S", "32e", 0.2582, 0.2582, 0.2582]], "relaxed_in": "r²SCAN", "starting_structure": "a measured one from the Crystallography Open Database", "slab": {"atoms": 56, "thickness_A": 10.9, "surface_cell": {"a": 6.66, "b": 11.54, "gamma": 90.0}}}, "values": {"surface_energy_J_per_m2": 0.99, "work_function_eV": 5.65, "tensile_surface_stress_averaged_over_directions_N_per_m": -0.8, "outer_atoms_move_out_from_slab_middle_A": {"Ni": {"least": -1.94, "greatest": -1.64}}, "moment_within_spheres_of_topmost_atoms_μB": {"Ni": 0.02}, "their_moment_within_spheres_in_the_crystal_μB": {"Ni": 0.41}}, "ground_state": {"method": "r²SCAN", "program": "dft", "energy_above_hull_meV_per_atom": 0, "magnetic_order": "ferrimagnetic"}, "notes_on_the_results": {"notes": ["Relaxing forms new S–S bonds of 2.15 Å.", "It moves Ni atoms by up to 2.0 Å, so the values are of a face that has rearranged, and may no longer end as it was cut.", "Another cut of this face gives 0.89 J/m², as the mean of its two sides.", "The remaining notes are on the crystal's structure and ground state.", "DFT often gives a metal weak moments that the real one lacks, so this one's may not be real."]}, "run_times": {"this_property": ["The learned potential PET-OMat, first guess at the structure, which DFT may not use (14 atoms): 10 s on 4 vCPUs (Intel Xeon).", "The learned potential PET-OMat, screening and relaxations of candidate slabs, 4 runs: from 45 s (at most 96 atoms, 1 face) to 4.3 min (at most 96 atoms, 7 faces) on 16 vCPUs (AMD EPYC), summing to 8.4 min.", "r²SCAN relaxation in a fixed cell, 5 runs (spin-polarised, cell with vacuum): from 87 s (28 atoms, 36 k-points, 5 steps) to 12 min (56 atoms, 24 k-points, 7 steps) on 16 vCPUs (AMD EPYC), summing to 26 min.", "r²SCAN single point, 10 runs (spin-polarised): from 62 s (14 atoms, 972 k-points) to 8.4 min (84 atoms, 45 k-points, cell with vacuum) on 16 vCPUs (AMD EPYC), summing to 40 min.", "Together these used 20 vCPU-hours.", "These runs were for 5 cuts of its faces together."]}}